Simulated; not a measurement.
{"formula": "Al2Mo3O12", "space_group": "Pbcn", "property": "core-level shift in X-ray photoemission", "of": {"line": "O 1s", "reference": "IrO₂, in space group 136"}, "method": {"name": "r²SCAN without spin–orbit coupling, with a core electron taken out of one atom in a supercell of 68 atoms, and the valence electrons relaxed (ΔSCF). Our own script subtracts the reference crystal's result", "program": "VASP 6.6.1, with our DFT code and pydefect 0.10.1 for a charged supercell's images", "known_error": "In our tests on 16 lines of oxides with a gap, 11 shifts were 0.4 to 1.5 eV above the measured ones, by 1.1 on average, and the others, which were Ti's and those of the narrow-gap Bi₂O₂Se, were up to 0.8 below them."}, "notes": ["The hole leaves the supercell charged. The screening part includes a correction of +0.64 eV for its periodic images, with the electrons' permittivity of 3.0 to 3.1 that our DFT code gives in r²SCAN.", "Counted from the valence band's top, as the known error's measurements of such crystals are too, a shift tells as much of that top as of the atom's charge. Counted from the Fermi level, as most spectra are, the line would lie higher by up to that top's real distance from the conduction band. The top is r²SCAN's, whose error differs between kinds of state, so a small shift between two crystals with unlike tops may be the functional's.", "The sites of O are numbered as the structure lists them, and a value without a site is the mean over its atoms.", "A positive shift is a higher binding energy than the reference's. The initial-state part is from the level's depth in the ground state, and the screening part is positive where the hole is screened less well than in the reference. Satellites, vibrations and surfaces are left out.", "The level's depth is from the crystal's own cell, and the screening part from two runs of the supercell with the same settings, with the hole and without. There the hole's atom is a species of its own, and the others may have softer PAW files.", "The reference was calculated at its measured structure.", "The remaining notes are on the crystal's structure and ground state.", "In a wide-gap oxide of Ti, V, Nb, Ta, Mo or W, the gap in r²SCAN is typically 0 to 15% below the measured edge of absorption, by our tests."], "structure": {"cell": {"a": 12.54, "b": 9.047, "c": 9.129}, "sites": [["Al", "8d", 0.1195, 0.2502, 0.0356], ["Mo", "4c", 0, 0.5242, 0.25], ["Mo", "8d", 0.1452, 0.1019, 0.3799], ["O", "8d", 0.0207, 0.1795, 0.4239], ["O", "8d", 0.0628, 0.3652, 0.8826], ["O", "8d", 0.0965, 0.4101, 0.1667], ["O", "8d", 0.1401, 0.0907, 0.9069], ["O", "8d", 0.1723, 0.1365, 0.1935], ["O", "8d", 0.2439, 0.1802, 0.4929]], "relaxed_in": "r²SCAN", "starting_structure": "a calculated one from the Materials Project"}, "values": {"binding_energy_from_the_valence_band_top_eV": 528.43, "binding_energy_shift_eV": -1.57, "initial_state_part_eV": -3.36, "screening_part_eV": 1.79, "binding_energy_from_the_valence_band_top_by_site_eV": {"O1": 528.51, "O2": 528.5, "O3": 528.45, "O4": 528.39, "O5": 528.39, "O6": 528.37}, "binding_energy_shift_by_site_eV": {"O1": -1.49, "O2": -1.5, "O3": -1.55, "O4": -1.61, "O5": -1.61, "O6": -1.63}, "initial_state_part_by_site_eV": {"O1": -3.27, "O2": -3.32, "O3": -3.34, "O4": -3.41, "O5": -3.39, "O6": -3.42}, "screening_part_by_site_eV": {"O1": 1.78, "O2": 1.82, "O3": 1.79, "O4": 1.8, "O5": 1.78, "O6": 1.79}, "counted_from": "the valence band's top", "reference_counted_from": "the Fermi level"}, "ground_state": {"method": "r²SCAN", "program": "our DFT code", "energy_above_hull_meV_per_atom": 0, "magnetic_order": "none"}, "run_times": {"this_property": ["Our DFT code, r²SCAN DFPT permittivity and Born charges with their ground state (68 atoms, 8 k-points): 6.6 min on 16 vCPUs (AMD EPYC).", "pydefect, image-charge correction: 1 s on 4 vCPUs (Intel Xeon).", "Its runs, timed or not, include those on its reference."]}}